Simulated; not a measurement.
{"property": "how strain changes a hop's barrier", "host": "bixbyite In2O3", "formula": "In2O3", "defect": "an interstitial As", "symbol": "As_i", "method": "Plane-wave PAW DFT, in a supercell of 160 sites with one k-point away from Γ, Gaussian smearing of 0.01 eV and no symmetry, at 0 K and without vibrations, dispersion or spin–orbit coupling. The starts are the lowest form and the highest saddle of the lowest path for long-range travel that a search with elastic bands had found in r²SCAN, without strain and with an older build. r²SCAN relaxed the atoms to 0.005 eV/Å without strain, and to 0.01 at each strain of the series. The saddle, to twice those forces, came from a minimum-mode search that tested its curvature and order once but not its ends, and was mostly followed by relaxations across that mode and our own Newton steps along it. HSE06 and PBEsol each moved the atoms again, without strain. Each method has its own lattice and elastic constants, and its cutoff's middle is 570 eV in r²SCAN, 510 eV in HSE06 and 510 eV in PBEsol. Each relaxed cell was searched for lower electronic states. A strained one starts from the unstrained structure and magnetic order, so another form may come lower under strain. Dipoles come from the stress less the perfect supercell's, averaged over the defect's own symmetry. Charged formation energies have Kumagai and Oba's correction, with r²SCAN's static permittivity and its slope in the strain. Their dipoles take the band edge's own slope, in place of the program's estimated offset. A barrier is a plain difference of energies.", "known_error": "This kind missed its check against measurements. The main methods missed five measured migration volumes, all small, by 93% of their mean size on average. Only one was in a host with a gap, germanium, where r²SCAN has the right sign but over twice the size. No saddle's anisotropy was checked. A migration volume can depend on the supercell's size, mostly in oxides and Ge. In r²SCAN a larger supercell changed 13 of 77 migration volumes by over 10% and 0.5 Å³, with a median of 19% among those. Ten of them were among the 32 in oxides, and two among the five in Ge.", "definitions": "Strain and stress are positive in tension. The conventional cell's a lies along x and its b in the plane of x and y, and tensors are listed as xx, yy, zz, yz, xz and xy. The elastic dipole is minus the formation energy's slope in the strain, with the atoms' chemical potentials fixed. The relaxation volume is that energy's slope in the pressure, where 1 Å³ is 6.24 meV/GPa. It's the crystal's change of volume at a fixed number of sites. An atom's listed neighbours are only its nearest, and may leave out bonds that are over about a tenth longer. A charged defect's values depend on where its electrons go, and have the Fermi level tied to the valence band's top unless they name the conduction band. Where a strain splits either edge, dipoles and slopes take its mean. The barrier is the saddle's energy over the lowest form's, which needn't lie beside it, and leaves out the defect's formation. The migration dipole is the saddle's less the mean over the lowest form's orientations, and a positive migration volume means that pressure raises the barrier. Under biaxial strain the crystal is a film on the named plane with a free face, and under uniaxial stress a bar along the named direction with free sides, both by linear elasticity. Slopes are for the printed orientation under each equivalent plane or direction. The series takes at each sign the one that lowers the energy most, as if the defect could turn, and does so for the form and the saddle separately, so it gives the easiest copy of this hop, which needn't be enough for long-range travel. The barrier's slopes hold only while a strain splits the lowest form's orientations by less than kT.", "notes": ["Another saddle on the path lay within 0.15 eV of this one, and could become the highest under strain.", "Another form lay within 0.15 eV of the lowest, and could fall below it under strain.", "This charge needn't be the stable one at a given Fermi level.", "At a biaxial strain of -2% in r²SCAN, the lowest form may have changed its form, as an atom moved 0.43 Å and its energy is 21 meV lower than the stresses account for.", "At a biaxial strain of +2% in r²SCAN, the lowest form may have changed its form, as an atom moved 0.43 Å and its energy is 43 meV lower than the stresses account for."], "host_crystal": {"space_group": "Ia-3", "a_b_c_Å": {"r²SCAN": [10.157, 10.157, 10.157], "HSE06": [10.139, 10.139, 10.139], "PBEsol": [10.161, 10.161, 10.161]}, "volume_per_atom_Å3": {"r²SCAN": 13.1, "HSE06": 13.03, "PBEsol": 13.11}, "bulk_modulus_GPa": {"r²SCAN": 169, "HSE06": 171, "PBEsol": 159}, "elastic_constants_in_r²SCAN_GPa": {"C11": 254, "C12": 127, "C44": 65}, "band_gap_eV": {"r²SCAN": 1.67, "HSE06": 2.64, "PBEsol": 1.04}, "gap_under_pressure_meV_per_GPa": {"r²SCAN": 33.7, "HSE06": 37.1, "PBEsol": 33.1}}, "lowest_form": {"charge": 3, "net_spin_μB": 0, "structure_in_r²SCAN": {"point_group_within_0.1_Å": "3", "in_words": "One As lies between the sites, with 3 O at 1.80 Å. One In lies between the sites, with 3 O at 2.04 Å and 1 As at 2.78 Å. A site of In, which in the perfect crystal has 6 neighbours at a mean 2.18 Å, is empty, with 3 O at 1.85 to 1.86 Å and 3 O at 2.34 Å from its middle. The host's other largest moves are O by 0.34 Å, O by 0.34 Å and O by 0.34 Å.", "nearest_atoms_Å": ["In -0.72 -0.72 0.72", "As 0.88 0.88 -0.88", "O -0.91 1.03 -1.05", "O 1.04 1.05 0.91", "O 1.05 -0.91 -1.04", "O -1.62 -1.69 -0.84", "O 0.84 -1.62 1.69", "O -1.69 0.84 1.62"]}, "Bader_charges_and_volumes_in_r²SCAN": "As +1.69 e and 11.1 Å³; In +1.88 e and 12.7 Å³; the perfect host's In +1.96 e and 12.3 Å³; the perfect host's O -1.30 e and 13.6 Å³", "elastic_dipole_eV": {"r²SCAN": [20.6, 20.6, 20.6, -3.9, -3.9, 3.9], "HSE06": [20.9, 20.9, 20.9, -4.1, -4.1, 4.1], "PBEsol": [19.5, 19.5, 19.5, -3.4, -3.4, 3.4]}, "relaxation_volume_Å3": {"r²SCAN": 19.5, "HSE06": 19.6, "PBEsol": 19.6}, "relaxation_volume_with_the_Fermi_level_at_the_conduction_band_Å3": {"r²SCAN": 35.7, "HSE06": 37.4, "PBEsol": 35.5}}, "saddle": {"charge": 3, "net_spin_μB": 0, "structure_in_r²SCAN": {"point_group_within_0.1_Å": "1", "in_words": "One As lies between the sites, with 2 O at 1.76 to 1.79 Å, 1 O at 2.06 Å and 1 In at 2.51 Å. One O has 1 As at 1.79 Å and 2 In at 2.17 to 2.19 Å, and lies 0.62 Å from a site of O, which in the perfect crystal has 4 neighbours at a mean 2.19 Å. The host's other largest moves are In by 0.75 Å, O by 0.60 Å, O by 0.48 Å and In by 0.42 Å.", "nearest_atoms_Å": ["O 0.75 0.25 -0.41", "As -0.75 -0.25 0.41", "O -1.50 1.31 0.09", "O -1.87 -0.65 2.10", "In 2.11 0.78 1.21", "In -0.52 0.79 -2.11", "O 0.65 -0.64 2.11", "In -0.42 -2.49 1.51"]}, "Bader_charges_and_volumes_in_r²SCAN": "As +1.62 e and 12.5 Å³; O -1.26 e and 11.7 Å³", "elastic_dipole_eV": {"r²SCAN": [25.7, 24.0, 24.7, -4.4, -2.0, -0.4], "HSE06": [26.6, 26.9, 25.3, -4.6, -2.7, -2.3], "PBEsol": [24.7, 23.1, 24.0, -4.3, -2.0, -0.9]}, "relaxation_volume_Å3": {"r²SCAN": 23.5, "HSE06": 24.6, "PBEsol": 24.1}, "relaxation_volume_with_the_Fermi_level_at_the_conduction_band_Å3": {"r²SCAN": 39.7, "HSE06": 42.4, "PBEsol": 40.0}}, "hop": {"largest_moves_between_its_ends": "As by (1.0, 0.0, 0.3) Å and O by (-0.4, 0.3, -0.7) Å", "barrier_eV": {"r²SCAN": 1.61, "HSE06": 1.63, "PBEsol": 1.53}, "migration_dipole_eV": {"r²SCAN": [5.1, 3.4, 4.1, -4.4, -2.0, -0.4], "HSE06": [5.8, 6.0, 4.5, -4.6, -2.7, -2.3], "PBEsol": [5.2, 3.6, 4.5, -4.3, -2.0, -0.9]}, "migration_volume_Å3": {"r²SCAN": 4.0, "HSE06": 5.1, "PBEsol": 4.5}, "slopes_of_the_barrier": {"meV_per_%_of_biaxial_strain": {"(0 0 1)": {"r²SCAN": -44, "HSE06": -75, "PBEsol": -44}, "(0 1 0)": {"r²SCAN": -58, "HSE06": -44, "PBEsol": -61}, "(1 0 0)": {"r²SCAN": -25, "HSE06": -49, "PBEsol": -29}}, "meV_per_%_of_strain_under_uniaxial_stress": {"[1 1 0]": {"r²SCAN": -10, "HSE06": 5, "PBEsol": -3}, "[1 -1 0]": {"r²SCAN": -20, "HSE06": -55, "PBEsol": -27}, "[1 0 -1]": {"r²SCAN": -47, "HSE06": -50, "PBEsol": -48}, "[1 0 1]": {"r²SCAN": 7, "HSE06": 20, "PBEsol": 7}, "[0 1 -1]": {"r²SCAN": -66, "HSE06": -77, "PBEsol": -67}, "[0 1 1]": {"r²SCAN": 49, "HSE06": 44, "PBEsol": 48}}}, "classical_rates_with_an_assumed_prefactor_of_1e13_per_s": {"at_400_°C": {"log10_of_hops_per_s": {"r²SCAN": 0.9, "HSE06": 0.8, "PBEsol": 1.5}, "factor_at_1_GPa_of_pressure": {"r²SCAN": 0.65, "HSE06": 0.58, "PBEsol": 0.62}, "range_of_the_methods_in_decades": 0.7}}}, "agreement_of_the_methods": "Each of the defect's volumes and slopes has 3 methods. Of the 14 that aren't close to zero, they differ on the sign of 1 (the uniaxial slope for the barrier on [1 1 0]), and their range is a median 18% of the largest size.", "series_in_r²SCAN": {"hydrostatic_pressure": {"volume_change_%": [-1.5, 0.0, 1.5], "pressure_GPa": [2.63, 0.0, -2.44], "lowest_form": {"mean_distance_from_As_to_its_3_nearest_O_Å": [1.803, 1.805, 1.805]}, "saddle": {"mean_distance_from_As_to_its_2_nearest_O_Å": [1.768, 1.778, 1.795]}, "barrier_eV": [1.673, 1.612, 1.543]}, "biaxial_strain_on_(0 0 1)_unless_another_is_named": {"strain_%": [-2.0, -1.0, 0.0, 1.0, 2.0], "stress_GPa": [-5.35, -2.6, 0.0, 2.47, 4.81], "volume_change_per_unit_strain": 1.0, "lowest_form": {"mean_distance_from_As_to_its_3_nearest_O_Å": [1.793, 1.802, 1.805, 1.804, 1.796]}, "saddle": {"plane": ["(1 0 0)", "(1 0 0)", null, "(0 1 0)", "(0 1 0)"], "mean_distance_from_As_to_its_2_nearest_O_Å": [1.771, 1.771, 1.778, 1.768, 1.749]}, "barrier_eV": [1.719, 1.642, 1.612, 1.564, 1.608]}, "uniaxial_stress_along_[1 1 0]_unless_another_is_named": {"strain_%": [-1.0, 0.0, 1.0], "stress_GPa": [-1.76, 0.0, 1.7], "volume_change_per_unit_strain": 0.34, "lowest_form": {"direction": ["[1 -1 0]", null, "[1 1 0]"], "mean_distance_from_As_to_its_3_nearest_O_Å": [1.802, 1.805, 1.803]}, "saddle": {"direction": ["[0 1 1]", null, "[0 1 -1]"], "mean_distance_from_As_to_its_2_nearest_O_Å": [1.776, 1.778, 1.786]}, "barrier_eV": [1.625, 1.612, 1.594]}}, "run_times": ["r²SCAN relaxation and search for lower states of the perfect supercell, in the DFT code (160 atoms): 91 s on 16 vCPUs (AMD EPYC).", "r²SCAN relaxation and search for lower states, in the DFT code, 2 runs (161 atoms): 116 to 121 s each on 16 vCPUs (AMD EPYC).", "r²SCAN relaxations and searches for lower states under strain of the perfect supercell, in the DFT code, 8 runs (160 atoms): 135 to 301 s each on 16 vCPUs (AMD EPYC).", "r²SCAN relaxations and searches for lower states under strain, in the DFT code (161 atoms): 656 s on 16 vCPUs (AMD EPYC).", "r²SCAN saddle search and search for lower states, in the DFT code (161 atoms): 637 s on 16 vCPUs (AMD EPYC).", "r²SCAN saddle searches and searches for lower states under strain, in the DFT code (161 atoms): 1,090 s on 16 vCPUs (AMD EPYC).", "HSE06 relaxation and search for lower states of the perfect supercell, in the DFT code (160 atoms): 33 s on one H200.", "HSE06 relaxation and search for lower states, in the DFT code (161 atoms): 34 s on one H200.", "HSE06 saddle search and search for lower states, in the DFT code (161 atoms): 46 s on one H100.", "PBEsol relaxation and search for lower states of the perfect supercell, in the DFT code (160 atoms): 94 s on 8 vCPUs (AMD EPYC).", "PBEsol relaxation and search for lower states, in the DFT code (161 atoms): 102 s on 8 vCPUs (AMD EPYC).", "PBEsol saddle search and search for lower states, in the DFT code (161 atoms): 139 s on 8 vCPUs (AMD EPYC)."]}